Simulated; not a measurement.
{"molecule": "Ti(NH2)4", "what": "The cross section and rate for the ionisation of tetraamidotitanium by electrons, with its polarisability, in the gas", "formula": "H8N4Ti", "ligands": {"NH2": "amido"}, "about": "Each species is calculated as one molecule in vacuum, in its lowest form found. Molecules are chosen to fill series, and some have never been made.", "series": ["The ions of M(NH2)4, in the gas", "The ions of Ti(NH2)3X, in the gas", "The ions of TiX4, in the gas", "The ions of TiF₄₋ₙ(NH2)ₙ, in the gas", "The ions of TiCl₄₋ₙ(NH2)ₙ, in the gas", "The ions of Ti(NH2)ₙ, in the gas", "The ions of Ti(NH2)₄₋ₙ(NMe2)ₙ, in the gas"], "method": {"structure": "The lowest form found of the neutral, a singlet, from starts that the learned potential OrbMol-v2 proposed. It was relaxed in ωB97X-D3(BJ), in PySCF.", "cross_section": "The binary-encounter-Bethe (BEB) model of Kim and Rudd (Phys. Rev. A 50, 3954), a formula with no fitted constant, on the binding and kinetic energies of Hartree–Fock orbitals from PySCF 2.15.1. Those are in def2-TZVP. The level with the largest share (100%) of the orbital that ωB97X-D3(BJ)'s ion lacks is moved to ωB97M-V's vertical ionisation energy, as is any that lies above that, and the others keep Hartree–Fock's energies, which are often too deep. The rates depend strongly on those levels, so they're rougher than the peak. It's the total over all the ions that a collision gives, but leaves out excitation followed by autoionisation. Orbitals of like energies are listed together. Atoms beyond Ne have that basis uncontracted, and SBKJC core potentials, after Huo and Kim (Chem. Phys. Lett. 319, 576). Ionisation from those cores is left out.", "on_G₀W₀'s_levels": "The same sum, on ωB97X-D3(BJ)'s orbitals in that basis, with their binding energies from PySCF's G₀W₀ (density-fitted, by analytic continuation), and with no level moved. Each estimates a band of the photoelectron spectrum, without spin–orbit coupling, though beyond about 20 eV a real band often breaks up into satellites. Levels that DFT puts deeper than 40 eV only keep DFT's energies, and are marked so. A level's make-up is Löwdin's, in the free atoms' orbitals.", "dipole_and_polarisability": "ωB97M-V without its VV10 term, in PySCF, with all electrons in x2c-TZVPPall and diffuse functions. The polarisability is the electronic part alone, from the dipole in small static fields."}, "checks_against_measurements": ["On 1 measured peak cross section of a transition metal's compound, BEB on Hartree–Fock's levels is off by 0.30 Å² (2.0%), but that is too few to judge. BEB on G₀W₀'s levels is off by 9.7%.", "The rates, and the cross sections away from the peak, aren't checked.", "On 23 measured first photoelectron bands of transition metals' compounds (mostly closed shells), G₀W₀ is off by a mean of 0.25 eV (2.6%) and at most 0.7 eV, which passes the limit of 5% that was set beforehand. Their deeper levels aren't checked.", "On 16 measured polarisabilities (of hydrides, halides, three metallocenes and OsO4), ωB97M-V is off by a mean of 0.31 Å³ (3.6%), which passes the limit of 6% that was set beforehand, as do its trends. It had no case like this one, so this counts as unchecked."], "doubts": ["Some of these results are doubtful; see the notes after them."], "vertical_ionisation_energy_eV": {"ωB97M-V": 9.01, "PBE0-D3(BJ)": 8.63, "r²SCAN-D4": 8.33, "B2GP-PLYP-D3(BJ)": 8.93, "CCSD(T)": 9.0}, "Hartree–Fock_orbitals_[binding_eV,kinetic_eV,electrons]": [[10.2, 39.9, 4, "moved to the ionisation energy"], [10.4, 41.4, 2], [11.2, 38.6, 2], [14.2, 50.0, 6], [14.7, 39.1, 2], [17.0, 35.0, 8], [29.5, 50.8, 8], [51.7, 66.3, 6], [82.1, 37.7, 2], [422.1, 601.9, 8]], "BEB_cross_section_Å²": {"10 eV": 0.291, "12 eV": 1.13, "15 eV": 2.61, "20 eV": 5.59, "30 eV": 9.82, "50 eV": 13.4, "70 eV": 14.3, "100 eV": 14.1, "200 eV": 11.4, "500 eV": 6.82, "1000 eV": 4.17}, "its_peak": {"eV": 78, "Å²": 14.4}, "BEB_rate_coefficient_for_Maxwellian_electrons_m³_per_s": {"kT = 2 eV": {"value": 5.4e-16, "with_the_methods'_highest_and_lowest_ionisation_energies": [5.4e-16, 7.6e-16]}, "kT = 3 eV": {"value": 3.7e-15, "with_the_methods'_highest_and_lowest_ionisation_energies": [3.7e-15, 4.7e-15]}, "kT = 5 eV": {"value": 2.1e-14, "with_the_methods'_highest_and_lowest_ionisation_energies": [2.1e-14, 2.5e-14]}, "kT = 10 eV": {"value": 1e-13, "with_the_methods'_highest_and_lowest_ionisation_energies": [1e-13, 1.1e-13]}}, "on_G₀W₀'s_levels": {"G₀W₀_levels_[binding_eV,kinetic_eV,electrons,make-up]": [[9.1, 41.7, 4, "93% N 2p"], [9.3, 44.9, 2, "83% N 2p"], [10.0, 41.6, 2, "82% N 2p"], [12.5, 54.0, 6, "68% N 2p"], [13.0, 40.2, 2, "76% N 2p"], [15.8, 35.9, 8, "64% N 2p, 32% H 1s"], [25.4, 51.5, 8, "62% N 2s, 30% H 1s"], [44.0, 65.1, 6, "97% Ti 3p", "DFT's"], [69.3, 37.0, 2, "96% Ti 3s", "DFT's"], [390.9, 601.4, 8, "100% N 1s", "DFT's"]], "BEB_cross_section_Å²": {"10 eV": 0.326, "12 eV": 1.39, "15 eV": 3.37, "20 eV": 6.86, "30 eV": 11.5, "50 eV": 15.4, "70 eV": 16.2, "100 eV": 15.9, "200 eV": 12.8, "500 eV": 7.61, "1000 eV": 4.63}, "its_peak": {"eV": 76, "Å²": 16.3}, "BEB_rate_coefficient_for_Maxwellian_electrons_m³_per_s": {"kT = 2 eV": 6.7e-16, "kT = 3 eV": 4.6e-15, "kT = 5 eV": 2.6e-14, "kT = 10 eV": 1.2e-13}, "agreement": "Its first level, at 9.12 eV, is 1% above ωB97M-V's vertical ionisation energy. Its peak is 13% above that on Hartree–Fock's levels, and its rate at kT = 3 eV is 24% above theirs."}, "in_ωB97M-V": {"dipole_moment_D": 0.0, "mean_polarisability_Å³": 11.7}, "atoms_in_ωB97X-D3(BJ)_Å": "Ti 0.000 0.000 0.000; N 0.415 -1.034 -1.532; H 1.165 -0.800 -2.170; H 0.003 -1.921 -1.785; N 1.628 0.560 0.790; H 1.847 1.490 1.117; H 2.445 -0.035 0.853; N -1.040 1.505 -0.492; H -1.179 1.858 -1.428; H -1.617 2.016 0.165; N -1.004 -1.030 1.232; H -0.666 -1.425 2.099; H -2.002 -1.179 1.145", "notes_on_the_results": {"doubts": ["In the reference determinant of B2GP-PLYP-D3(BJ), Ti(NH2)4⁺ at the neutral's structure is a mixture of spins (⟨S²⟩ is 0.91, against 0.75 for a pure doublet), which makes B2GP-PLYP-D3(BJ) less sure."]}, "run_times": ["ωB97X-D3(BJ) relaxations of a neutral species, with its vibrations, and its single points in four functionals and with spin–orbit coupling, and its ions at that structure, its Hartree–Fock orbitals and its dipole in small fields, in PySCF (13 atoms): 855 s on 4 vCPUs (AMD EPYC).", "ωB97X-D3(BJ) single points of a neutral and its cation, with the neutral's Hartree–Fock orbitals and G0W0 levels, in PySCF (13 atoms): 111 s on 4 vCPUs (Intel Xeon)."]}